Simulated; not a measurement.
{"formula": "BaCaCuGe2Si", "space_group": "Fmmm", "property": "orbital make-up of the electronic states", "method": {"name": "r²SCAN, with Löwdin's projections of the states", "program": "our DFT code", "known_error": "In our tests on 61 crystals, our DFT code and VASP agreed within 0.05 eV on a centre and 1 point on a share nine times in ten, but another choice of orbitals often changes a share by 10 to 60% of itself, and typically moves a centre by 0.1 eV, or by 0.3 for an early metal's d and 0.7 for a metal's p."}, "notes": ["Our DFT code projects the states on free atoms' orbitals, made orthogonal by Löwdin's method, and our own script averages over energy, so counts and shares are approximate.", "A shell's centre is the mean energy of the middle 80% of its filled states, over all its element's atoms, and its marks are the means around their 10% and 90% points. Its count includes its share of the bonds, so a formally empty shell has one too.", "Energies are from the Fermi level, and states are counted down to −12 eV, or −17 for Ba 5p, Ge 4s, Ge 4p and Si 3p. A shell may have gaps between its marks, so its centre is a mean and needn't be a level. Weight in a distant band can pull a mark far out, and the centre too.", "Densities of states are of both spins, and are converged to about 5%, except beside narrow peaks and in dips. Those at the Fermi level are averaged over about 0.1 eV, so beside a steep edge they take in its tail.", "The rest of the states lies in shells that aren't named, such as most elements' outer s, or in no orbital, as between the atoms. Most metals' empty p shells aren't projected on, so their neighbours' counts and shares take in part of that weight.", "The empty d shells of Ba and Ca are projected on for the shares, and not for the counts.", "The d shells of Ba and Ca are wide enough to take in part of the neighbours' states, so their weight at the Fermi level can be too high.", "These states are calculated without spin–orbit coupling, which would split Ba 5p."], "structure": {"cell": {"a": 8.402, "b": 9.43, "c": 14.406}, "sites": [["Ba", "8h", 0, 0.2479, 0], ["Ca", "8f", 0.25, 0.25, 0.25], ["Cu", "8i", 0, 0, 0.3287], ["Ge", "16n", 0.2485, 0, 0.4101], ["Si", "8i", 0, 0, 0.1728]], "relaxed_in": "r²SCAN", "starting_structure": "a calculated one from the Open Quantum Materials Database"}, "values": {"filled_shells": {"Ba 5p": {"electrons_per_atom": 6.0, "centre_eV": -13.4, "lower_mark_eV": -13.7, "upper_mark_eV": -12.0}, "Cu 3d": {"electrons_per_atom": 9.8, "centre_eV": -3.3, "lower_mark_eV": -3.9, "upper_mark_eV": -2.4}, "Ge 4s": {"electrons_per_atom": 1.5, "centre_eV": -8.57, "lower_mark_eV": -10.6, "upper_mark_eV": -4.1}, "Ge 4p": {"electrons_per_atom": 3.5, "centre_eV": -2.54, "lower_mark_eV": -6.8, "upper_mark_eV": -0.7}, "Si 3p": {"electrons_per_atom": 3.4, "centre_eV": -2.83, "lower_mark_eV": -7.2, "upper_mark_eV": -0.7}}, "states_at_the_fermi_level_per_eV_per_atom": 0.16, "mean_states_per_eV_per_atom_in_ranges_from_the_fermi_level": {"−1.5 to 0 eV": 0.46, "−0.3 to 0 eV": 0.28, "0 to 0.3 eV": 0.15, "0 to 1.5 eV": 0.32}, "shares_at_the_fermi_level_percent": {"Ge 4p": 33, "Ba 5d": 19, "Ca 3d": 18, "Si 3p": 16, "Cu 3d": 5, "Ge 4s": 1, "the rest": 8}, "states_at_the_fermi_level_per_eV_per_atom_of_its_element": {"Ba 5d": 0.18, "Ca 3d": 0.17, "Cu 3d": 0.049, "Ge 4s": 0.005, "Ge 4p": 0.16, "Si 3p": 0.16}}, "ground_state": {"method": "r²SCAN", "program": "our DFT code", "energy_above_hull_meV_per_atom": 29, "magnetic_order": "none"}, "notes_on_the_results": {"notes": ["Within 1.5 eV of the Fermi level the density of states, per eV and atom and averaged over about 0.1 eV, is highest (0.86) at the lower end of that range. Within 1.5 eV of the Fermi level it is lowest (0.14) at +0.05 eV."]}, "run_times": {"this_property": ["Our DFT code, r²SCAN single point with density of states, 2 runs (12 atoms, 6×6×6 k-mesh, 12×12×12 k-mesh for the density of states): 49 to 52 s each on 16 vCPUs (AMD EPYC).", "Of these, the runs added for the analysis of the shells (methods run: r²SCAN) used 13 vCPU-minutes.", "Of these, the runs added for the analysis of the Fermi level (methods run: r²SCAN) used 14 vCPU-minutes.", "A calculation may also rest on runs that weren't added for it."]}}